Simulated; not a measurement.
{"property": "XPS core-level shifts at a defect", "host": "wurtzite ZnO", "formula": "ZnO", "space_group": "P6_3mc", "defect": "Ta on a site of Zn", "symbol": "Ta_Zn(+3)", "charge": 3, "series": ["Core-level shifts of the host's atoms around a guest on a site of Zn in wurtzite ZnO"], "method": "Every value is calculated by DFT, and not measured, in the plane-wave PAW program VASP 6.6.1. The cell has 140 sites, on a lattice from r²SCAN in our DFT code, with one mean-value k-point, a cutoff of 410 eV, a finer grid for the density than usual and the PAW files O, Ta_pv and Zn. The start is the lowest state of this charge in an earlier search of many sites, shapes and spins, in r²SCAN and HSE06. Its relaxation is in the meta-GGA r²SCAN, as a closed shell. That state's bonds, charges and core levels are used to choose at most three atoms, within 5.5 Å of the defect. On that structure, r²SCAN, the screened hybrid HSE06 and the GGA PBEsol give each one's binding energy as the difference of two total energies (ΔSCF), without and with a whole core hole. Its electron leaves the cell, the valence electrons relax, and the atoms and the other core electrons are held. The hole has no spin, and there is no spin–orbit coupling. Such an energy holds a constant of the PAW file, so only its shift is given, from a reference in the same supercell. Our own code aligns each cell with the perfect one by its far atoms' core levels, and takes out the potential of a charged defect's images, as Kumagai and Oba's point charges (Phys. Rev. B 89, 195205) in the crystal's calculated static permittivity. Bader charges are from critic2, with the smooth valence density summed in the whole density's basins, so they can differ from all-electron ones. The warm-ups start from neutral atoms' density, which in a charged cell draws a harmless warning from VASP's mixer (BRMIX).", "definitions": "A positive shift is to a higher binding energy. It's that between two peaks of one sample, with one Fermi level, in the limit of few defects. A defect that moves the Fermi level also moves all the peaks together, which isn't counted. A charged defect's own potential is counted, with no screening by free carriers or by a nearby defect of the other sign. The initial-state part is from the Kohn–Sham core level in the ground state, and the screening part is the rest, which is negative where the electrons screen the hole better than at the reference. The final state is the one that an SCF with a closed shell reached, and there are no satellites, widths or intensities. Few atoms lie beside a dilute defect, so a shift doesn't show that its peak could be seen. A small v is a vacancy.", "lab_check": "This method missed its lab check, whose mark was a mean miss of 25%. On 36 shifts of a host's atom with one or two known bonds changed, r²SCAN's mean miss was 0.63 eV, or 56% of the measured shifts' mean size (59% in HSE06 and 52% in PBEsol). Of the 34 that were measured at 0.3 eV or more, it gave 33 the right sign and 1 almost no shift, but it gave the smaller shift of Si–H in silicon the wrong sign. All are lines of O, C, Si, Ge or As, so no metal's line was checked, and none was measured at a lone defect in a bulk crystal. They are of the same bond at a surface, at an interface or in a film, where its strain, screening and charge differ. Our shift was too large in 13 of the 14 where our defect was charged (mostly O–H), and too small in 15 of the 22 where it was neutral. On 6 shifts between two forms of a guest, mostly in heavily doped or implanted samples, r²SCAN's mean miss was 2.55 eV (89%), with every sign right. Most of that miss is from two shifts in SiO₂ between forms of opposite charge, which it made about 2.5 times too large.", "known_error": "In our tests in r²SCAN, a cell about twice as large moved 35 shifts at 16 charged defects by a mean 0.02 eV (1.5% of their mean size) and at most 0.08, and 12 shifts at 6 neutral ones by a mean 0.04 eV (6%) and at most 0.15, at a deep defect in silicon. A cutoff of 600 eV with harder PAW files for the light elements moved 20 shifts by a mean 0.01 eV (0.7%). Like atoms' core levels in the perfect cells differ by up to 0.04 eV, and mostly by under 0.01, so a shift of under 0.1 eV means little. Searching 47 defects again, with three times the random moves, found a state that was over 0.1 eV lower at 5 of their 154 stable charges (3%), all in oxides.", "notes": ["Ta's own line isn't given, as this defect is the reference for Ta's other forms in this crystal."], "lines": [{"line": "O 1s", "atom": "O4", "which": "the O whose bonds the defect changes most, or one of several such, which is on or near a site of its own, 1.9 Å from the nearest part of the defect", "neighbours_in_r²SCAN": "1 Ta at 1.90 Å and 3 Zn at 2.08 to 2.21 Å", "Bader_charge_in_r²SCAN_e": -1.23, "against": "the line of O in the perfect crystal", "shift_eV": {"r²SCAN": 2.16, "HSE06": 2.29, "PBEsol": 2.02}, "agreement_between_methods": "The three methods agree on the sign. They span 0.27 eV, or 13% of their mean size.", "parts_in_r²SCAN_eV": {"initial_state": 2.2, "screening": -0.04}, "alignment_and_images_included_in_r²SCAN_eV": 1.1, "reference_sites_in_r²SCAN": [{"neighbours": "4 Zn at 1.97 to 1.98 Å", "Bader_charge_e": -1.27}]}, {"line": "Zn 2p", "atom": "Zn17", "which": "the Zn whose bonds the defect changes most, or one of several such, which is on or near a site of its own, 5.4 Å from the nearest part of the defect", "neighbours_in_r²SCAN": "3 O at 1.90 Å", "Bader_charge_in_r²SCAN_e": 1.23, "against": "the line of Zn in the perfect crystal", "shift_eV": {"r²SCAN": 1.66, "HSE06": 1.73, "PBEsol": 1.57}, "agreement_between_methods": "The three methods agree on the sign. They span 0.16 eV, or 10% of their mean size.", "parts_in_r²SCAN_eV": {"initial_state": 1.83, "screening": -0.17}, "alignment_and_images_included_in_r²SCAN_eV": 0.98, "reference_sites_in_r²SCAN": [{"neighbours": "4 O at 1.97 to 1.98 Å", "Bader_charge_e": 1.27}]}], "structure_in_r²SCAN": {"shape": "One Ta lies on a 4-fold site of Zn, with 5 O at 1.89 to 2.19 Å. Of the host's other atoms, these have drawn apart: O–Zn from 1.98 to 3.20 Å.", "largest_force_eV_per_Å": 0.02, "triplet_above_the_closed_shell_at_this_structure_and_k_point_eV": 2.03, "nearest_and_most_shifted_atoms": {"columns": "atom, x, y and z (Å from the defect's middle), Bader charge (e), and initial-state shift (eV; O 1s and Zn 2p) from its own site in the perfect crystal, or for one of the defect's own atoms from its reference", "rows": ["Ta1 0.000 0.000 0.000 +2.81 –", "O2 1.624 -0.942 -0.253 -1.23 +2.20", "O3 -0.001 1.879 -0.251 -1.23 +2.19", "O4 -1.625 -0.942 -0.253 -1.23 +2.20", "O5 -0.001 -0.001 1.941 -1.25 +2.12", "O6 0.000 -0.001 -2.192 -1.31 +1.63", "Zn7 -1.696 -0.981 -2.466 +1.28 +1.68", "Zn8 0.000 1.956 -2.472 +1.28 +1.68", "Zn9 1.692 -0.982 -2.472 +1.28 +1.68", "Zn10 3.375 0.043 0.307 +1.28 +1.37", "Zn11 -3.375 0.042 0.306 +1.28 +1.37", "Zn12 1.725 2.906 0.318 +1.28 +1.35", "Zn13 -1.650 -2.952 0.308 +1.28 +1.36", "Zn14 1.651 -2.954 0.307 +1.28 +1.36", "Zn15 -1.728 2.909 0.321 +1.28 +1.35", "Zn16 1.664 -0.970 2.870 +1.29 +1.37", "Zn17 -0.002 0.002 -5.393 +1.23 +1.83"]}, "primitive_cell_Å": ["3.2354 0.0000 0.0000", "-1.6177 2.8020 0.0000", "0.0000 0.0000 5.2115"], "supercell_matrix": [[2, 4, -1], [1, -3, -1], [-4, -3, -1]], "nearest_image_Å": 12.4}, "run_times": ["r²SCAN relaxation in VASP, with core levels and a triplet's single point (140 atoms): 932 s on 16 vCPUs (Intel Xeon).", "r²SCAN relaxation of the perfect cell in VASP, with core levels (140 atoms): 606 s on 16 vCPUs (AMD EPYC).", "r²SCAN single point in VASP, and its Bader charges in critic2, 2 runs (140 atoms): 525 to 545 s each on 16 vCPUs (AMD EPYC).", "r²SCAN single points without a core hole and with each, in VASP, from a semilocal warm-up, 3 runs (140 atoms): 648 to 1,153 s each on 16 vCPUs (AMD EPYC).", "HSE06 single point without a core hole, in VASP, from a semilocal warm-up, 2 runs (140 atoms): 999 to 1,249 s each on 16 vCPUs (AMD EPYC, Intel Xeon).", "HSE06 single point with a core hole, in VASP, from a semilocal warm-up, 4 runs (140 atoms): 1,057 to 1,996 s each on 16 vCPUs (AMD EPYC, Intel Xeon).", "PBEsol single points without a core hole and with each, in VASP, from a semilocal warm-up, 3 runs (140 atoms): 503 to 560 s each on 16 vCPUs (AMD EPYC).", "PBEsol single point without a core hole, in VASP, from a semilocal warm-up (140 atoms): 241 s on 16 vCPUs (AMD EPYC)."]}